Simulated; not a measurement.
{"formula": "HgS", "space_group": "P3_221", "property": "point defect", "of": {"defect": "La on Hg's site"}, "method": {"name": "HSE06 supercell at one k-point, with the atoms relaxed from where r²SCAN+rVV10 left them after a search in PBEsol, and corrected for its size, with r²SCAN+rVV10's changes of energy in a larger supercell of 144 atoms", "program": "VASP 6.6.1, with our DFT code for the band gap and the permittivities, and pydefect 0.10.1 for the correction", "known_error": "Twenty donors' levels were 0.13 eV from measured ones on average, but the eight deeper than 0.1 eV were 0.3 off and the worst 1.2; those tests had no larger supercell and no relaxation in the hybrid."}, "notes": ["Charges from +1 to −1 were calculated, in a supercell of 54 atoms whose images lie 12.0 Å apart. There, at one mean-value k-point, away from Γ, VASP relaxed nine defect structures with PBEsol, and then, with r²SCAN+rVV10, the best at each charge that the defect held. A relaxation stops, often at its first step in the second functional, once it is predicted to gain under 4 meV more in the first or 8 meV in the second, and that gain is counted. One that runs out of steps may have up to 50 meV left. The size correction (after Kumagai and Oba) uses a static permittivity of 15 to 21 by axis.", "This La has its usual valence at a charge of +1, so at −1 the last electrons may be trapped on the host's atoms beside it. Only the nearest neighbours are listed, so longer bonds may be left out.", "The remaining notes are on the crystal's structure and ground state.", "The gap in r²SCAN+rVV10 is typically 20 to 30% too narrow, by our tests."], "values": {"host_band_gap_eV": 2.3, "stable_charges": [1, -1], "transition_levels": [{"charges": "+1/-1", "above_valence_band_eV": 2.17, "below_conduction_band_eV": 0.13}]}, "structure": {"cell": {"a": 4.161, "c": 9.534}, "sites": [["Hg", "3a", 0.2768, 0, "2/3"], ["S", "3b", 0.5076, 0, "1/6"]], "relaxed_in": "r²SCAN+rVV10", "starting_structure": "a measured one from the Crystallography Open Database"}, "ground_state": {"method": "r²SCAN+rVV10", "program": "our DFT code", "energy_above_hull_meV_per_atom": 0, "magnetic_order": "none"}, "notes_on_the_results": {"notes": ["VASP then relaxed the perfect cell and two of the defect's structures in HSE06, on the same lattice but without dispersion forces. The perfect cell's atoms moved by up to 0.03 Å, which gained 0.07 eV, and the defect's structures were given the same moves beforehand. The valence-band top is the perfect cell's highest level, moved by r²SCAN's step from its k-point to the true top. The gap of 2.30 eV is HSE06's by our DFT code on r²SCAN's structure, plus the 0.09 eV by which relaxing widened it at the cell's k-point. These values leave out spin–orbit coupling, which narrows the ground state's gap by 0.02 eV.", "With r²SCAN+rVV10, VASP also relaxed the states that are stable or nearly so in a larger supercell, of 144 atoms whose images lie 15.7 Å apart, and corrected them likewise. That changed their energies by +0.06 eV at +1 and −0.07 eV at −1. HSE06 wasn't run in that cell, and its energies at those charges are given the same changes.", "As the Fermi level rises through the gap, the defect's charge goes from +1 to −1. (+1/−1) lies 2.17 eV above the valence-band top and 0.13 eV below the conduction-band bottom. It takes more than one electron at once (negative U), and there the charge 0 lies 0.10 eV higher by a hydrogen-like estimate.", "Counting from the valence-band top, the study from r²SCAN+rVV10's energies, in HSE06's gap of 2.21 eV on r²SCAN's structure, has (+1/−1) at 2.02 eV.", "At a charge of +1, it has 6 S at 2.72 to 3.04 Å, where Hg had 4 S at 2.37 to 3.13 Å, and lies 0.4 Å off the site. At a charge of −1, it has 5 S at 2.73 to 2.91 Å, where Hg had 2 S at 2.37 Å, and lies 0.4 Å off the site, and one S atom has moved 0.8 Å towards the defect's site.", "The defect's own relaxation in HSE06 gained 0.01 eV at +1 and 0.03 eV at −1.", "Where La has a partly filled d or f shell, its levels are less sure, since its starting structures and spins are r²SCAN's, and a hybrid too can misplace such a shell. At a charge of −1 the extra electrons spread widely from each of the search's usual starting structures that settled in PBEsol, whose conduction band lies too low. So three distorted starting structures were relaxed again at a k-point where that band lies 0.53 eV higher. The lowest structure that kept those electrons localised was relaxed in r²SCAN+rVV10 at the usual k-point, and kept them there too."]}, "run_times": {"this_property": ["Our DFT code, r²SCAN single point, 2 runs (6 atoms): 6 s (72 k-points) and 11 s (300 k-points) on 4 vCPUs (AMD EPYC).", "Our DFT code, r²SCAN single point with band energies, 4 runs (6 atoms): from 6 s (72 k-points, bands at 12 k-points) to 11 s (72 k-points, bands at 69 k-points) on 4 vCPUs (AMD EPYC), summing to 30 s.", "Our DFT code, HSE06 single point with band energies (6 atoms, 72 k-points, bands at 2 k-points): 20 s on 16 vCPUs (AMD EPYC).", "Our DFT code, r²SCAN DFPT Γ-point phonons, permittivity and Born charges with their ground state (6 atoms, 144 k-points, further k-points of its own for the field's response): 19 s on 16 vCPUs (AMD EPYC).", "pydefect, finite-size charge corrections, 13 runs: 2 to 3 s each on 4 vCPUs, summing to 28 s.", "Its runs, timed or not, include those on the perfect crystal, and the semilocal search for the defect's structures."]}}